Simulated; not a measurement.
{"formula": "Ac2O3", "space_group": "P-3m1", "property": "infrared spectrum", "method": {"name": "r²SCAN, from the harmonic vibrations at Γ and the Born charges", "program": "dft", "known_error": "In our tests of r²SCAN on 200 measured infrared and Raman lines of 41 crystals, half of the frequencies were within 1.6% and nine in ten within 7%, soft ones worst, but no intensity was compared with a measurement."}, "notes": ["By symmetry, the optical modes are 2A1g + 2Eg, seen in Raman spectra alone; and 2A2u + 2Eu, seen in infrared spectra alone.", "Only a few kinds of bond are examined in naming a mode's motion, so it may also stretch others.", "The lines are at their harmonic, transverse frequencies. Stability away from Γ wasn't calculated. Intensities are areas, averaged over directions and for a mole of the formula as it's written. A relative one has the largest as 100, and is null where symmetry forbids the line. Brackets give the direction of the field that is absorbed. Only the main shares of the kinetic energy are given.", "The values leave out spin–orbit coupling.", "The remaining notes are on the crystal's structure and ground state.", "The gap in r²SCAN is typically 20 to 30% too narrow, by our tests.", "With spin–orbit coupling a gap in r²SCAN is usually too narrow, so it needn't be nearer the real one than the gap without."], "values": {"infrared_active_lines": 4, "strongest_line_cm-1": 174, "its_intensity_km_per_mol": 1868, "total_intensity_km_per_mol": 4298, "highest_polar_longitudinal_frequency_cm-1": 520, "lines": [{"frequency_cm-1": 80, "symmetry": "Eg", "relative_intensity": null, "raman_active": true, "kinetic_energy": "Ac 99%"}, {"frequency_cm-1": 151, "symmetry": "A1g", "relative_intensity": null, "raman_active": true, "kinetic_energy": "Ac 97%"}, {"frequency_cm-1": 174, "symmetry": "Eu (⊥ c)", "relative_intensity": 100, "raman_active": false, "kinetic_energy": "O 94%", "motion": "stretches Ac–O"}, {"frequency_cm-1": 180, "symmetry": "A2u (∥ c)", "relative_intensity": 64, "raman_active": false, "kinetic_energy": "O 91%", "motion": "stretches Ac–O"}, {"frequency_cm-1": 346, "symmetry": "Eu (⊥ c)", "relative_intensity": 59, "raman_active": false, "kinetic_energy": "O 96%"}, {"frequency_cm-1": 368, "symmetry": "A1g", "relative_intensity": null, "raman_active": true, "kinetic_energy": "O 97%"}, {"frequency_cm-1": 375, "symmetry": "Eg", "relative_intensity": null, "raman_active": true, "kinetic_energy": "O 99%"}, {"frequency_cm-1": 420, "symmetry": "A2u (∥ c)", "relative_intensity": 7, "raman_active": false, "kinetic_energy": "O 99%"}]}, "structure": {"cell": {"a": 4.095, "c": 6.315}, "sites": [["Ac", "2d", "1/3", "2/3", 0.2453], ["O", "1a", 0, 0, 0], ["O", "2d", "1/3", "2/3", 0.6445]], "relaxed_in": "r²SCAN", "starting_structure": "a measured one from the Crystallography Open Database"}, "ground_state": {"method": "r²SCAN", "program": "dft", "energy_above_hull_meV_per_atom": 0, "magnetic_order": "none"}, "notes_on_the_results": {"notes": ["The Born charges, as means over directions and each element's atoms, are 3.99 for Ac and −2.66 for O."]}, "run_times": {"this_property": ["r²SCAN DFPT Γ-point phonons, permittivity and Born charges with their ground state (5 atoms, 144 k-points, 144-point k-mesh for the field's response in a reduced basis, 600-point k-mesh for the sum of the electric susceptibility): 2.2 min on 4 vCPUs (Intel Xeon)."]}}